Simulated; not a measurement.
{"formula": "Pd3PtSb2", "space_group": "Cmc2_1", "property": "optical response and colour of a metal", "method": {"name": "r²SCAN", "program": "dft", "known_error": "In our tests on 21 metals, its reflectance near 633 nm missed the measured one by 4 percentage points in the median, but by 19 to 28 in copper, TiN and AuAl₂, and in an earlier test by 38 in VN."}, "notes": ["The spectrum is that of independent particles, without local fields or spin–orbit coupling. The free electrons' damping isn't calculated, but taken as 0.1 eV. The transitions between bands are smeared by 0.1 eV, and their lifetimes, which would smooth peaks and dips, are left out.", "A reflectance is a flat surface's at normal incidence, and the colour is that of its mirror reflection in daylight. They and ε are means over polarisations. The film is free-standing and has that mean ε, and the sunlight is AM1.5G. The sphere is far smaller than the wavelength, and a value for a range is a mean over photon energy.", "The lowest plasmon is taken as the first energy at which ε₁ rises through zero with an ε₂ under 2, or under 5 if that zero is sharp. The strongest peak of energy loss can lie far higher. Over 8 eV ε₁ often grazes zero, so the plasmon can be many eV wide, and another zero could have counted. Its energy hasn't been tested against measurement."], "values": {"unscreened_plasma_energy_of_free_electrons_eV": 3.14, "least_unscreened_plasma_energy_over_polarisations_eV": 2.92, "polarisation_of_plasmon_and_onset": "along a", "lowest_plasmon_eV": 14.88, "interband_onset_eV": null, "reflectance_percent": {"450 nm": 53, "550 nm": 56, "633 nm": 59, "650 nm": 60}, "permittivity_at_633_nm": {"ε1": -4.5, "ε2": 21}, "interband_ε2": {"0.5 eV": 54, "0.75 eV": 52, "1 eV": 41, "1.25 eV": 37, "1.5 eV": 34, "2 eV": 21, "3 eV": 11, "5 eV": 7.1}, "plasmonic_quality_−ε1/ε2_at_633_nm": 0.21, "colour_CIELAB": {"L*": 80, "a*": 2, "b*": 3, "C*": 4}, "sunlight_absorbed_by_an_opaque_piece_percent": 40, "daylight_through_a_10_nm_film_percent": 24, "width_of_hyperbolic_range_eV": 0.0, "absorption_of_a_small_sphere_in_water_um2_per_um3": {"400 to 700 nm": 17, "700 to 1350 nm": 4.2}, "mean_interband_ε2_from_800_to_2500_nm": 43}, "structure": {"cell": {"a": 3.56, "b": 17.495, "c": 6.852}, "sites": [["Pd", "4a", 0, 0.0383, 0], ["Pd", "4a", 0, 0.1712, 0.4006], ["Pd", "4a", 0, 0.413, 0.1808], ["Pt", "4a", 0, 0.3279, 0.5547], ["Sb", "4a", 0, 0.2039, 0.7843], ["Sb", "4a", 0, 0.4433, 0.8072]], "relaxed_in": "r²SCAN", "starting_structure": "a calculated one, made by putting other elements into a structure from the Materials Project or the Crystallography Open Database and relaxing it with the learned potential PET-OMat"}, "ground_state": {"method": "r²SCAN", "program": "dft", "energy_above_hull_meV_per_atom": 15, "magnetic_order": "none"}, "notes_on_the_results": {"notes": ["The free electrons' plasma energy is 3.14 eV (3.4 along a, 3.1 along b and 2.9 along c). The plasmon is given for light polarised along a, where the crystal conducts best. That polarisation's ε₁ first rises through zero at 3.43 eV, but with an ε₂ of 7.8 that is too damped to count as a plasmon. The lowest zero that is sharp, or has little loss, is the plasmon at 14.88 eV.", "For light polarised along a, the ε₂ of the transitions between bands is already over 1 at 0.3 eV, the lowest energy that is looked at, so no onset is given. A clear window, in which it stays under 1 just above the plasmon, is looked for only where the plasmon lies under 5 eV.", "At 633 nm, depending on the polarisation, it reflects 60% along a, 56% along b and 61% along c, a contrast of 5 points.", "The absorption of a small sphere of it in water has no strong, clear peak between 0.5 and 5 eV, but rises to 58 μm² per μm³ by 5 eV. The sphere's plasmon needs ε₁ near −3.5 and a small ε₂.", "From 3.43 eV to 5.50 eV, ε₁ is negative for one polarisation and positive for another, and that is the widest of several such stretches. But to count as hyperbolic it has to be larger in size than ε₂ in both, and no such range is 0.05 eV wide. Within that stretch it comes nearest at 4.08 eV, where ε is 0.31 + 7.6i along a, −1.4 + 8.7i along b and 0.80 + 9.3i along c."]}, "run_times": {"this_property": ["r²SCAN single point with independent-particle optics (12 atoms, 320 k-points, 160-point k-mesh for the optics, 206 bands, k·p interpolation between the k-points): 3.4 min on 4 vCPUs (AMD EPYC)."]}}